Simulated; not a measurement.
{"molecule": "ZrF4(SMe2)", "what": "How (dimethyl sulfide)tetrafluorozirconium ionises, takes up an electron and breaks into ions, in the gas", "formula": "C2H6F4SZr", "ligands": {"SMe2": "dimethyl sulfide"}, "about": "Each species is calculated as one molecule in vacuum, in its lowest form found. Molecules are chosen to fill series, and some have never been made.", "series": ["The ions of MF4(SMe2), in the gas", "The ions of Zr(SMe2)X4, in the gas", "The ions of ZrF4L (L neutral), in the gas", "Ions by the loss of F from MF4(SMe2), in the gas", "Ions by the loss of X from Zr(SMe2)X4, in the gas", "Ions by the loss of F from ZrF4L (L neutral), in the gas", "Ions by the loss of SMe2 from MF4(SMe2), in the gas", "Ions by the loss of SMe2 from Zr(SMe2)X4, in the gas", "Ions by the loss of L from ZrF4L (L neutral), in the gas"], "method": {"program": "PySCF 2.15.1, with density fitting. Our own code converges most of its orbitals, by direct minimisation, moves the atoms, and does some of its sums in a faster order.", "structures": "Relaxed in ωB97X-D3(BJ) and def2-TZVP (def2-SVP on C and H past 12 atoms), with core potentials beyond Kr, and with diffuse s and p functions for an anion. Differences of its forces gave the harmonic vibrations. Hirshfeld's charges and spins rest on spherical, spin-restricted Hartree–Fock atoms in their ground configurations, with fractional fillings.", "search": "A neutral's shapes, conformers and spins were searched with the learned potential OrbMol-v2, and then with DFT. Each ion was relaxed in its likely spins, first in def2-SVP, from the neutral's structure, from forms that the potential proposed and, with up to 8 atoms, from stretched and bent ones. It's the lowest form that any start reached, even if its bonds changed. Other isomers weren't searched for, and may lie lower. A second search for ZrF3(SMe2)⁻ started with a neutral ligand pulled off. DFT then also relaxed ZrF4(SMe2)⁻ and ZrF3(SMe2)⁻ from the potential's forms with an S–C bond of the dimethyl sulfide broken. No neutral had such a start, so an affinity to one of those forms includes the energy of its change of bonds. Whatever its spin, such a further form is given only if, with the shared terms, it's over 0.05 eV below the first in ωB97M-V, and below it in another functional too.", "energies": "Differences of single points on those structures, with all electrons and scalar relativity (X2C), in x2c-TZVPPall with diffuse s, p and d functions (on H, x2c-TZVPall with a diffuse s). Each electronic state is the lowest found in ωB97X-D3(BJ), and the other methods start from it. Open shells are unrestricted, and so is a singlet where that was found to lower it. The main method is ωB97M-V, whose VV10 term is added after convergence, and B2GP-PLYP is a double hybrid. Each species has the spin that is lowest in ωB97M-V, unless all three other functionals put another lower. PBE0, and r²SCAN more so, tend to spread a hole or an extra electron too widely, which makes such ions too stable. An anion counts only if it holds its electron, in ωB97M-V and at its own structure, since the energy of one that doesn't depends on the basis.", "shared_terms": "Every method's value includes the same spin–orbit shift, from two-component X2C with Boettger's screening, in a split-valence basis, with 30% exact and 70% non-collinear Slater exchange, whose spin part is scaled where a transition metal's spin would otherwise change. In tests that scaling itself lowered a state by up to 0.14 eV (2% of an ionisation energy), and which states had it isn't recorded. The shift can also miss much of a degenerate level's lowering, which matters most in small radicals of heavy metals. Adiabatic values and thresholds are for 0 K, with the same unscaled zero-point energies. Vertical ones have none. An affinity is positive where the anion lies below the neutral.", "neutrals_whose_search_was_refined_in_PBE0-D3(BJ)_in_dft": ["ZrF4(SMe2)", "ZrF4", "Me2S"]}, "checks_against_measurements": ["On 24 measured vertical ionisation energies of transition metals' compounds (d⁰ and d¹⁰ halides and oxides, metallocenes and two carbonyls), ωB97M-V is off by a mean of 0.22 eV (2.3%), which passes the limit of 5% that was set beforehand, as do its trends. It had no case like this one, so this counts as unchecked.", "On 23 measured adiabatic ionisation energies of transition metals' compounds (small oxides, carbonyls, Cp compounds and three monofluorides), ωB97M-V is off by a mean of 0.22 eV (2.9%), which passes the limit of 5% that was set beforehand, as do its trends. It had no case like this one, so this counts as unchecked.", "On 36 measured adiabatic electron affinities of transition metals' compounds (mostly oxides and carbonyls, with only two halides), ωB97M-V is off by a mean of 0.20 eV (9.8%), which passes the limit of 12% that was set beforehand, as do its trends. It had no case like this one, so this counts as unchecked.", "On 14 measured vertical detachment energies (two thirds of them of metal halides' closed-shell anions), ωB97M-V is off by a mean of 0.13 eV (2.7%), but that is too few to judge. It gave no value for 1 more. Its mean signed error is -2.0%, and its largest is 0.22 eV. Its differences between related molecules are 17% off, and 5 of the 5 that are clearly not zero have the right sign. The other methods' mean errors are PBE0-D3(BJ) 11.1% on 14, r²SCAN-D4 15.0% on 14, B2GP-PLYP-D3(BJ) 5.4% on 14, CCSD(T) 1.2% on 14.", "On 16 measured thresholds of dissociative ionisation (of halomethanes, three hydrides and three carbonyls), ωB97M-V is off by a mean of 0.25 eV (2.1%), which passes the limit of 3% that was set beforehand, as do its trends. It had no case like this one, so this counts as unchecked.", "Vertical affinities and the other thresholds have no check of their own."], "check_of_the_search": "120 of these molecules, of up to 25 atoms, were drawn at random and calculated again from other starts, with twice the search. Of 63 main-group ones, 59 kept their ionisation energies and adiabatic affinity within 0.05 eV (about 0.5% of an ionisation energy), and in 1 a value changed by over 0.2 eV or only one search found the ion. Of 57 with a transition metal, 54 kept their ionisation energies and adiabatic affinity within 0.05 eV (about 0.5% of an ionisation energy), and in none a value changed by over 0.2 eV or only one search found the ion.", "check_in_a_second_code": "Psi4 1.11 repeated ωB97M-V's single points for 56 small molecules drawn at random, from its own first guess and with no search for the electronic state. Of 99 adiabatic ionisation energies and affinities, 88 agree within 0.02 eV (about 0.2% of an ionisation energy, or 1% of an affinity), and 9 differ by over 0.1 eV. In 8 of those Psi4's total energies are the higher, as they would be if it stopped in a higher state. The median difference is 0.3 meV. ", "doubts": ["Some of these results are doubtful; see the notes after them."], "ionisation": {"vertical_ionisation_energy": {"eV": {"ωB97M-V": 10.22, "PBE0-D3(BJ)": 10.05, "r²SCAN-D4": 9.86, "B2GP-PLYP-D3(BJ)": 10.19}, "agreement": "They agree on its sign, and span 0.36 eV (4% of ωB97M-V's).", "of_which_eV": {"spin–orbit": 0.0}}, "adiabatic_ionisation_energy": {"the_ion_is": "loosely held pieces", "eV": {"ωB97M-V": 8.99, "PBE0-D3(BJ)": 8.86, "r²SCAN-D4": 8.8, "B2GP-PLYP-D3(BJ)": 9.03}, "agreement": "They agree on its sign, and span 0.23 eV (3% of ωB97M-V's).", "of_which_eV": {"zero-point": -0.07, "spin–orbit": 0.0}}, "the_ion's_relaxation_from_the_neutral's_structure_in_ωB97M-V_eV": -1.16, "the_orbital_that_is_emptied_in_ωB97M-V": {"percent_on": {"S 3p": 78, "H 1s": 11, "F 2p": 4}, "rms_radius_Å": 1.7, "without_that_electron_it_is_a": "doublet"}, "notes": ["ZrF4(SMe2)⁺ has 1 stretched or broken Zr–S bond (4.62 Å). Without the long bond, its pieces are ZrF4 (Hirshfeld charge +0.08) and C2H6S (Hirshfeld charge +0.91).", "A spectrum is unlikely to show the adiabatic value, since that form is so unlike the neutral, and a barrier may lie between them."]}, "attachment": {"adiabatic_electron_affinity": {"the_ion_is": "loosely held pieces", "eV": {"ωB97M-V": 0.61, "PBE0-D3(BJ)": 0.58, "r²SCAN-D4": 0.81, "B2GP-PLYP-D3(BJ)": 0.67}, "agreement": "They agree on its sign, and span 0.23 eV (38% of ωB97M-V's).", "of_which_eV": {"zero-point": 0.2, "spin–orbit": 0.0}}, "anion's_vertical_detachment_energy": {"the_ion_is": "loosely held pieces", "eV": {"ωB97M-V": 4.19, "PBE0-D3(BJ)": 4.07, "r²SCAN-D4": 3.99, "B2GP-PLYP-D3(BJ)": 4.2}, "agreement": "They agree on its sign, and span 0.21 eV (5% of ωB97M-V's).", "of_which_eV": {"spin–orbit": 0.0}}, "the_extra_electron's_orbital_in_the_relaxed_anion_in_ωB97M-V": {"percent_on": {"S 3p": 75, "C 2p": 16, "H 1s": 4}, "rms_radius_Å": 1.9, "note": "One of the two states is a broken-symmetry singlet, which can make this orbital too local.", "without_that_electron_it_is_a": "singlet"}, "notes": ["At the neutral's structure, ZrF4(SMe2)⁻ isn't bound in these calculations, so no vertical affinity is given.", "ZrF4(SMe2)⁻ has 1 stretched or broken S–C bond (3.20 Å). Without the long bond, its pieces are CH3F4SZr (Hirshfeld charge -1.00) and CH3 (Hirshfeld charge +0.00).", "A spectrum is unlikely to show the adiabatic value, since that form is so unlike the neutral, and a barrier may lie between them.", "In the search's def2-SVP, the lowest form with the neutral's bonds is a doublet 0.5 eV higher, which may not be a minimum.", "With its dipole of 5.0 D in ωB97M-V, the neutral may hold an electron very weakly at its own structure, farther out than these bases reach."]}, "breaking": {"a_threshold_is": "The least energy that an electron has to bring, for two parts at rest in their lowest forms. An ion can appear later than that, since no barrier or rate of breaking is calculated, and attachment happens only at the molecule's resonances, which aren't calculated either. A negative threshold means that the step gives out energy. To break a bond into neutrals or an ion pair, an electron usually has to excite the molecule first, which can take several eV more than the energy given. Only the breaks that are listed were calculated, and another, such as one within a ligand or the loss of H2 or HX, may need less.", "breaks": [{"parts": [{"species": "ZrF3(SMe2)", "name": "(dimethyl sulfide)trifluorozirconium", "spins": {"ZrF3(SMe2)": "doublet", "ZrF3(SMe2)⁺": "singlet", "ZrF3(SMe2)⁻": "singlet"}, "in_ωB97M-V_eV": {"adiabatic ionisation energy": 5.84, "adiabatic electron affinity, to ZrF3(SMe2)⁻ (rearranged)": 3.58}, "notes": ["ZrF3(SMe2)⁻ has 1 stretched or broken C–S bond (4.10 Å) and 1 new Zr–C contact at a bonding distance (2.26 Å).", "In ωB97M-V a singlet form of ZrF3(SMe2)⁻ with its dimethyl sulfide whole, in loosely held pieces, lies 3.01 eV higher at 0 K, and gives an affinity of 0.57 eV. In the search's def2-SVP, the lowest form with the neutral's bonds is a singlet 3.4 eV above the lowest of all, and may not be a minimum."]}, {"species": "F", "name": "fluorine atom", "spins": {"F": "doublet", "F⁺": "triplet", "F⁻": "singlet"}, "in_ωB97M-V_eV": {"adiabatic ionisation energy": 17.43, "adiabatic electron affinity": 3.34}}], "thresholds": [{"bond dissociation energy at 0 K": "ZrF4(SMe2) → ZrF3(SMe2) + F", "eV": {"ωB97M-V": 6.74, "PBE0-D3(BJ)": 6.56, "r²SCAN-D4": 6.7, "B2GP-PLYP-D3(BJ)": 6.74}, "agreement": "They agree on its sign, and span 0.18 eV (3% of ωB97M-V's).", "of_which_eV": {"zero-point": -0.08, "spin–orbit": 0.0}}, {"dissociative ionisation": "e⁻ + ZrF4(SMe2) → ZrF3(SMe2)⁺ + F + 2 e⁻", "eV": {"ωB97M-V": 12.58, "PBE0-D3(BJ)": 12.37, "r²SCAN-D4": 12.52, "B2GP-PLYP-D3(BJ)": 12.54}, "agreement": "They agree on its sign, and span 0.21 eV (2% of ωB97M-V's).", "of_which_eV": {"zero-point": -0.06, "spin–orbit": 0.0}, "dissociation_energy_of_ZrF4(SMe2)⁺_into_these_in_ωB97M-V_eV": 3.59}, {"dissociative ionisation": "e⁻ + ZrF4(SMe2) → ZrF3(SMe2) + F⁺ + 2 e⁻", "eV": {"ωB97M-V": 24.17, "PBE0-D3(BJ)": 23.99, "r²SCAN-D4": 24.22, "B2GP-PLYP-D3(BJ)": 24.11}, "agreement": "They agree on its sign, and span 0.23 eV (1% of ωB97M-V's).", "of_which_eV": {"zero-point": -0.08, "spin–orbit": 0.0}, "dissociation_energy_of_ZrF4(SMe2)⁺_into_these_in_ωB97M-V_eV": 15.18}, {"dissociative attachment": "e⁻ + ZrF4(SMe2) → ZrF3(SMe2)⁻ (rearranged) + F", "eV": {"ωB97M-V": 3.16, "PBE0-D3(BJ)": 3.15, "r²SCAN-D4": 3.19, "B2GP-PLYP-D3(BJ)": 3.12}, "agreement": "They agree on its sign, and span 0.07 eV (2% of ωB97M-V's).", "of_which_eV": {"zero-point": -0.2, "spin–orbit": 0.0}, "dissociation_energy_of_ZrF4(SMe2)⁻_into_these_in_ωB97M-V_eV": 3.77}, {"dissociative attachment": "e⁻ + ZrF4(SMe2) → ZrF3(SMe2) + F⁻", "eV": {"ωB97M-V": 3.4, "PBE0-D3(BJ)": 3.34, "r²SCAN-D4": 3.41, "B2GP-PLYP-D3(BJ)": 3.39}, "agreement": "They agree on its sign, and span 0.07 eV (2% of ωB97M-V's).", "of_which_eV": {"zero-point": -0.08, "spin–orbit": 0.0}, "dissociation_energy_of_ZrF4(SMe2)⁻_into_these_in_ωB97M-V_eV": 4.01}, {"ion pair": "e⁻ + ZrF4(SMe2) → ZrF3(SMe2)⁺ + F⁻ + e⁻", "eV": {"ωB97M-V": 9.24, "PBE0-D3(BJ)": 9.15, "r²SCAN-D4": 9.23, "B2GP-PLYP-D3(BJ)": 9.18}, "agreement": "They agree on its sign, and span 0.09 eV (1% of ωB97M-V's).", "of_which_eV": {"zero-point": -0.06, "spin–orbit": 0.0}}]}, {"parts": [{"species": "ZrF4", "name": "zirconium tetrafluoride", "spins": {"ZrF4": "singlet", "ZrF4⁺": "doublet", "ZrF4⁻": "doublet"}, "in_ωB97M-V_eV": {"adiabatic ionisation energy": 13.81, "adiabatic electron affinity": 0.55}}, {"species": "Me2S", "name": "dimethyl sulfide", "spins": {"Me2S": "singlet", "Me2S⁺": "doublet"}, "in_ωB97M-V_eV": {"adiabatic ionisation energy": 8.57}, "notes": ["No form of Me2S⁻ was found that holds its electron and lies less than 1 eV above Me2S, in ωB97X-D3(BJ) and without zero-point energy."]}], "thresholds": [{"bond dissociation energy at 0 K": "ZrF4(SMe2) → ZrF4 + Me2S", "eV": {"ωB97M-V": 0.72, "PBE0-D3(BJ)": 0.71, "r²SCAN-D4": 0.73, "B2GP-PLYP-D3(BJ)": 0.81}, "agreement": "They agree on its sign, and span 0.10 eV (14% of ωB97M-V's).", "of_which_eV": {"zero-point": -0.05, "spin–orbit": 0.0}}, {"dissociative ionisation": "e⁻ + ZrF4(SMe2) → ZrF4⁺ + Me2S + 2 e⁻", "eV": {"ωB97M-V": 14.52, "PBE0-D3(BJ)": 14.36, "r²SCAN-D4": 14.19, "B2GP-PLYP-D3(BJ)": 14.84}, "agreement": "They agree on its sign, and span 0.65 eV (4% of ωB97M-V's).", "of_which_eV": {"zero-point": -0.07, "spin–orbit": 0.0}, "dissociation_energy_of_ZrF4(SMe2)⁺_into_these_in_ωB97M-V_eV": 5.53}, {"dissociative ionisation": "e⁻ + ZrF4(SMe2) → ZrF4 + Me2S⁺ + 2 e⁻", "eV": {"ωB97M-V": 9.28, "PBE0-D3(BJ)": 9.15, "r²SCAN-D4": 9.11, "B2GP-PLYP-D3(BJ)": 9.33}, "agreement": "They agree on its sign, and span 0.22 eV (2% of ωB97M-V's).", "of_which_eV": {"zero-point": -0.09, "spin–orbit": 0.0}, "dissociation_energy_of_ZrF4(SMe2)⁺_into_these_in_ωB97M-V_eV": 0.29}, {"dissociative attachment": "e⁻ + ZrF4(SMe2) → ZrF4⁻ + Me2S", "eV": {"ωB97M-V": 0.16, "PBE0-D3(BJ)": 0.16, "r²SCAN-D4": 0.16, "B2GP-PLYP-D3(BJ)": 0.25}, "agreement": "They agree on its sign, and span 0.09 eV (56% of ωB97M-V's).", "of_which_eV": {"zero-point": -0.1, "spin–orbit": 0.0}, "dissociation_energy_of_ZrF4(SMe2)⁻_into_these_in_ωB97M-V_eV": 0.78}, {"ion pair": "e⁻ + ZrF4(SMe2) → ZrF4⁻ + Me2S⁺ + e⁻", "eV": {"ωB97M-V": 8.73, "PBE0-D3(BJ)": 8.6, "r²SCAN-D4": 8.54, "B2GP-PLYP-D3(BJ)": 8.77}, "agreement": "They agree on its sign, and span 0.23 eV (3% of ωB97M-V's).", "of_which_eV": {"zero-point": -0.14, "spin–orbit": 0.0}}]}], "notes": ["In ωB97M-V the lowest dissociative ionisation here is e⁻ + ZrF4(SMe2) → ZrF4 + Me2S⁺ + 2 e⁻, at 9.28 eV. It's the lowest in the other methods too.", "In ωB97M-V the lowest dissociative attachment here is e⁻ + ZrF4(SMe2) → ZrF4⁻ + Me2S, at 0.16 eV. It's the lowest in the other methods too."]}, "structures": [{"species": "ZrF4(SMe2)", "spin": "singlet", "in_ωB97X-D3(BJ)": {"parts": [{"part": "Zr", "count": 1, "Hirshfeld_charge_e": 0.85}, {"part": "F", "count": 4, "distances_Å": {"Zr–F": 1.921}, "Hirshfeld_charge_e": -0.28}, {"part": "SMe2", "count": 1, "distances_Å": {"Zr–S": 2.781}, "Hirshfeld_charge_e": 0.28}], "angles_degrees": {"F–Zr–F": [100, 101, 115, 120], "F–Zr–S": [79, 81, 178]}, "zero_point_energy_eV": 2.353, "atoms_Å": "Zr 0.000 0.000 0.000; F 0.702 0.253 1.770; F -1.593 0.922 -0.554; F -0.665 -1.788 0.152; F 1.328 -0.223 -1.375; C 2.683 2.388 0.018; S 0.911 2.624 -0.153; C 0.768 2.936 -1.916; H 3.030 1.597 -0.662; H 2.865 2.085 1.058; H 3.210 3.329 -0.186; H -0.305 2.989 -2.143; H 1.243 3.894 -2.169; H 1.226 2.117 -2.488"}}, {"species": "ZrF4(SMe2)⁺", "spin": "doublet", "⟨S²⟩_in_ωB97M-V": 0.75, "starts_relaxed": {"by the learned potential": 24, "by DFT": 3}, "in_ωB97X-D3(BJ)": {"parts": [{"part": "Zr", "count": 1, "Hirshfeld_charge_e": 1.09, "Hirshfeld_spin": 0.0}, {"part": "F", "count": 3, "distances_Å": {"Zr–F": 1.885}, "Hirshfeld_charge_e": -0.24, "Hirshfeld_spin": 0.0}, {"part": "F", "count": 1, "distances_Å": {"Zr–F": 1.957}, "Hirshfeld_charge_e": -0.27, "Hirshfeld_spin": 0.03}, {"part": "SMe2", "count": 1, "distances_Å": {"Zr–S": 4.62}, "Hirshfeld_charge_e": 0.91, "Hirshfeld_spin": 0.97}], "angles_degrees": {"F–Zr–F": [107, 112], "F–Zr–S": [11, 97, 108, 116]}, "zero_point_energy_eV": 2.287, "atoms_Å": "Zr 0.000 0.000 0.000; F 0.701 -0.798 -1.557; F -1.604 -0.818 0.557; F 1.277 0.057 1.385; F -0.425 1.852 -0.467; C -1.870 4.606 -0.142; S -0.202 4.558 -0.725; C -0.394 4.271 -2.458; H -2.349 3.641 -0.372; H -2.404 5.423 -0.654; H -1.845 4.781 0.942; H -0.948 5.118 -2.898; H 0.607 4.195 -2.902; H -0.960 3.338 -2.600"}}, {"species": "ZrF4(SMe2)⁻", "spin": "doublet", "⟨S²⟩_in_ωB97M-V": 0.76, "starts_relaxed": {"by the learned potential": 24, "by DFT": 6}, "in_ωB97X-D3(BJ)": {"parts": [{"part": "Zr", "count": 1, "Hirshfeld_charge_e": 0.65, "Hirshfeld_spin": 0.04}, {"part": "F", "count": 1, "distances_Å": {"Zr–F": 1.939}, "Hirshfeld_charge_e": -0.32, "Hirshfeld_spin": 0.0}, {"part": "F", "count": 2, "distances_Å": {"Zr–F": 1.966}, "Hirshfeld_charge_e": -0.33, "Hirshfeld_spin": 0.01}, {"part": "F", "count": 1, "distances_Å": {"Zr–F": 1.984}, "Hirshfeld_charge_e": -0.33, "Hirshfeld_spin": 0.0}, {"part": "SMe2", "count": 1, "distances_Å": {"Zr–S": 2.552}, "Hirshfeld_charge_e": -0.33, "Hirshfeld_spin": 0.95}], "angles_degrees": {"F–Zr–F": [90, 91, 97, 98, 108, 164], "F–Zr–S": [83, 87, 110, 142]}, "zero_point_energy_eV": 2.149, "atoms_Å": "Zr 0.000 0.000 0.000; F -1.077 1.434 -0.737; F -1.209 -1.218 0.960; F 0.508 0.879 1.693; F -0.053 -1.190 -1.587; C 2.776 -0.562 -2.067; S 2.462 0.380 -0.550; C 1.648 -2.276 1.028; H 2.055 -0.308 -2.856; H 2.698 -1.643 -1.878; H 3.794 -0.339 -2.424; H 0.984 -2.777 0.320; H 1.250 -1.887 1.968; H 2.726 -2.286 0.865"}}], "notes_on_the_results": {"doubts": ["In ωB97M-V, ZrF4(SMe2) at the anion's structure is a mixture of spins (⟨S²⟩ is 0.73, against 0.00 for a pure singlet), and no energy is corrected for that."]}, "run_times": ["ωB97X-D3(BJ) relaxations of a neutral species, with its vibrations, and its single points in four functionals and with spin–orbit coupling, and its ions at that structure, its Hartree–Fock orbitals and its dipole in small fields, in PySCF, 2 runs (13 to 14 atoms): 996 to 1,270 s each on 8 vCPUs (AMD EPYC, Intel Xeon).", "search over the ions' shapes, conformers and spins, with the learned potential OrbMol-v2, 4 runs (5 to 14 atoms): 17 to 86 s each on 4 vCPUs (AMD EPYC).", "ωB97X-D3(BJ) relaxations of a cation, with its vibrations, and its single points in four functionals and with spin–orbit coupling, in PySCF, 2 runs (13 to 14 atoms): 496 to 1,830 s each on 8 vCPUs (AMD EPYC).", "ωB97X-D3(BJ) relaxations of an anion, with its vibrations, and its single points in four functionals and with spin–orbit coupling, in PySCF, 3 runs (13 to 14 atoms): 1,386 to 1,858 s each on 8 vCPUs (AMD EPYC, Intel Xeon).", "search over shapes, conformers and spins, with the learned potential OrbMol-v2 (13 atoms): 34 s on 4 vCPUs (AMD EPYC).", "ωB97X-D3(BJ) relaxations of an anion, with its vibrations, and its single points in four functionals and with spin–orbit coupling, in PySCF (13 atoms): 804 s on 16 vCPUs (Intel Xeon).", "ωB97X-D3(BJ) relaxations of an anion, with its vibrations, and its single points in four functionals and with spin–orbit coupling, in PySCF, 3 runs (1 to 13 atoms): 13 to 1,908 s each on 4 vCPUs (AMD EPYC, Intel Xeon).", "ωB97X-D3(BJ) relaxations of a neutral species, with its vibrations, and its single points in four functionals and with spin–orbit coupling, and its ions at that structure, its Hartree–Fock orbitals and its dipole in small fields, in PySCF, 3 runs (1 to 9 atoms): 14 to 419 s each on 4 vCPUs (AMD EPYC).", "ωB97X-D3(BJ) relaxations of a cation, with its vibrations, and its single points in four functionals and with spin–orbit coupling, in PySCF, 3 runs (1 to 9 atoms): 10 to 886 s each on 4 vCPUs (AMD EPYC).", "ωB97X-D3(BJ) relaxations of an anion, in PySCF (9 atoms): 109 s on 4 vCPUs (AMD EPYC).", "a repeat of two charges' ωB97M-V single points, for the orbital between them, in PySCF (14 atoms): 118 s on 8 vCPUs (AMD EPYC)."]}